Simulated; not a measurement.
{"material": "amorphous SiO₂/largely crystalline HfO₂ with an oxide layer of 50% Lu and 50% Mo", "family": "dipole layers between amorphous silica and largely crystalline hafnia", "design": {"dopant": "Lu", "codopant": "Mo", "share": 50}, "added_cations_1e14_per_cm2": {"Lu": 3.63, "Mo": 3.63}, "method": "Learned potentials made this structure. NEP89 quenched the two films, and PET-MAD relaxed them, and then, with every mass set to 25 u, melted the middle of the stack at 5000 K, held it at 3200 K for 4.5 ps, cooled it to 1400 K in 9 ps and then to 100 K, and relaxed it. r²SCAN at 500 eV (PAW, Γ point, dipole correction) then relaxed it for up to 12 steps, towards 0.12 eV/Å. Atoms tagged 0 stayed where the potentials put them, and those tagged 2 moved as one body. The undoped stacks' and crystalline oxides' values were calculated beforehand in the DFT code, with the same PAW files. A threshold shift is the vacuum step of a blank, which is the same stack with a layer of HfO₂, less this stack's.", "check_against_measurements": "This method missed its check: for six elements, differences between mean shifts were 0.32 V off, where 0.25 was allowed and predicting no change gives 0.44. That supports a large change's direction, and not its size. The other quantities are unchecked. No measured shift was compared for Lu. No measured shift was compared for Mo.", "limits": "There is no silicon channel, gate metal or fixed charge, and the layer was put at the interface by hand. The potentials have no explicit long-range electrostatics. PET-MAD's energies favour large dipoles more than r²SCAN's do, so it probably exaggerates differences between layers. The slab's free faces can set its gap. The melt's height is fixed by an assumed volume for each oxide, which the added thickness mostly repeats.", "note": "This is one small glass. Its step scatters from glass to glass by 0.6 to 1.2 V, depending on the layer, so only the mean of many is a prediction. A state's shares are as the DFT code divides it among the atoms, and another division would give other shares.", "zero_of_the_shifts": "The blank only adds HfO₂ to HfO₂, which should shift nothing, yet its vacuum step lies 0.26 ± 0.05 V from that of the stack with no layer, for an unknown cause. So the zero of these shifts is unsure by about that much, and those from the blank were mostly more negative than the measured ones. This layer's mean shift is negative from the blank and positive from the stack with no layer, so the calculation doesn't show which way it moves a threshold.", "threshold_shift_of_all_cells_V": {"mean": -0.122, "standard_error": 0.081, "cells": 127, "mean_from_the_stack_with_no_layer": 0.147}, "r2SCAN": {"vacuum_step_hafnia_less_silica_eV": -2.483, "slab_gap_eV": 1.799, "highest_filled_state_shares": {"Si": 0.02, "O": 0.89, "Hf": 0.01, "Mo": 0.0, "Lu": 0.08}, "lowest_empty_state_shares": {"Si": 0.02, "O": 0.38, "Hf": 0.0, "Mo": 0.59, "Lu": 0.01}, "threshold_shift_V": 0.705, "largest_force_left_eV_per_angstrom": 0.059, "dopants": {"Lu": {"effective_coordination_number": 5.36, "oxygen_bond_angstrom": 2.202, "share_of_its_oxygens_on_Si": 0.24, "share_of_its_oxygens_on_Hf": 0.57}, "Mo": {"effective_coordination_number": 4.3, "oxygen_bond_angstrom": 1.816, "share_of_its_oxygens_on_Si": 0.28, "share_of_its_oxygens_on_Hf": 0.33}}, "Si_O_Si_bridges": 43, "oxygens_on_one_Si": 10, "O_O_bonds": 0}, "structure_from_the_learned_potentials": {"cell_angstrom": [10.5, 10.5, 30.0], "elements": "Si O O Si O O O O O O O O O O Si O O O O Si O Si O Si O O O Si O O Si O Si Si O O O O O Si O O Si Si Si Si Si O O O O O O Si Si O O O Si Si Si Si O O O O O O Si Si O O O O O Hf O O Hf Hf O O O Hf Hf O Hf O Hf O O Hf O O O O O O O O O O Hf Hf O Hf O Hf Hf Hf O O Hf O O O O O O O O Hf O O O O O O Hf O O Hf O Hf Hf O Hf O Hf Hf Hf O O O O Mo O Mo Lu O O O Mo O O O Lu Lu Lu O Mo O O O O O O O O O", "tags": "01100000110010110111111101010010011001101110101111100110110000110000011012222112121222122211122222122121112111112111221112112121122211112221212211111111111111111111111111", "positions_angstrom": [[5.218, 5.362, 8.096], [1.878, 1.42, 10.124], [5.973, 2.799, 10.16], [4.324, 3.213, 6.207], [1.137, 1.319, 6.023], [6.629, 0.207, 6.226], [0.399, 10.289, 8.177], [4.559, 6.758, 7.537], [2.384, 4.095, 10.21], [6.39, 7.34, 13.394], [2.836, 3.386, 5.565], [2.194, 7.564, 6.753], [0.711, 8.138, 10.121], [7.838, 1.337, 8.343], [1.549, 2.902, 9.485], [9.387, 5.508, 10.413], [4.456, 1.588, 6.336], [8.842, 9.242, 9.762], [7.06, 4.737, 11.604], [1.58, 7.932, 11.501], [5.455, 5.435, 9.656], [4.648, 9.67, 9.485], [4.157, 0.085, 10.712], [6.379, 8.988, 13.422], [0.028, 6.51, 5.605], [2.72, 1.467, 12.547], [10.154, 7.907, 7.758], [2.833, 4.878, 11.573], [5.563, 3.87, 5.331], [4.366, 4.037, 7.63], [2.677, 0.504, 11.258], [4.326, 9.26, 6.384], [7.028, 4.199, 6.033], [9.418, 4.489, 9.126], [8.704, 6.077, 13.047], [3.38, 8.829, 8.749], [7.637, 2.713, 6.241], [6.006, 8.824, 9.821], [5.01, 9.502, 14.122], [1.472, 2.885, 6.302], [0.001, 3.359, 9.53], [7.658, 7.279, 10.988], [7.458, 8.808, 10.572], [0.607, 7.782, 6.435], [1.75, 2.598, 13.314], [0.201, 0.11, 6.556], [8.207, 5.862, 11.466], [1.658, 7.301, 18.451], [2.156, 9.478, 11.596], [7.044, 9.591, 12.03], [1.996, 9.94, 18.931], [1.792, 2.91, 7.893], [9.182, 0.542, 6.244], [5.719, 4.292, 10.789], [7.516, 2.26, 9.702], [9.522, 5.233, 7.654], [4.426, 4.526, 11.741], [2.484, 6.518, 11.403], [10.381, 8.952, 8.99], [7.81, 1.194, 6.741], [5.103, 0.162, 6.777], [3.623, 8.076, 7.324], [8.031, 3.708, 9.152], [8.186, 1.638, 11.007], [5.194, 0.178, 8.385], [0.514, 9.245, 5.72], [6.644, 5.122, 7.328], [0.252, 3.848, 5.829], [9.777, 5.136, 6.067], [3.928, 9.19, 15.352], [0.235, 2.389, 12.827], [8.309, 4.967, 5.345], [1.78, 2.312, 19.439], [5.539, 8.58, 22.844], [5.54, 5.861, 22.66], [2.042, 7.115, 24.241], [2.042, 5.862, 22.66], [4.364, 7.892, 16.238], [9.028, 6.152, 20.456], [5.537, 1.86, 24.233], [7.34, 9.898, 20.85], [3.787, 0.567, 24.598], [5.567, 10.055, 18.934], [7.288, 9.698, 23.13], [0.29, 4.452, 23.147], [2.037, 3.335, 22.851], [0.281, 8.77, 19.31], [7.286, 3.007, 24.667], [9.036, 1.86, 24.236], [9.039, 3.338, 22.855], [9.366, 2.478, 19.814], [3.693, 3.395, 19.387], [5.579, 2.381, 19.079], [7.288, 8.262, 24.664], [2.033, 0.611, 22.646], [9.043, 5.866, 22.666], [9.036, 0.613, 22.647], [2.041, 8.582, 22.843], [0.384, 7.374, 20.763], [0.287, 3.006, 24.669], [5.537, 0.609, 22.646], [0.447, 4.822, 16.994], [3.789, 4.45, 23.14], [2.221, 0.652, 20.559], [0.296, 4.77, 20.882], [5.517, 6.212, 20.407], [3.791, 8.263, 24.662], [2.027, 6.083, 20.533], [7.463, 3.363, 19.484], [0.228, 3.569, 18.755], [9.13, 7.618, 18.916], [5.429, 4.86, 18.877], [5.54, 7.114, 24.242], [5.686, 1.216, 15.79], [1.41, 7.167, 15.767], [3.84, 1.953, 20.786], [7.286, 0.565, 24.602], [3.792, 5.818, 24.615], [7.26, 7.215, 20.595], [9.329, 10.208, 18.953], [0.008, 2.041, 17.386], [3.79, 9.698, 23.126], [7.271, 4.708, 20.992], [3.746, 4.738, 20.998], [7.29, 5.818, 24.62], [7.348, 6.329, 15.785], [9.04, 8.584, 22.852], [0.326, 10.17, 20.988], [8.934, 0.73, 20.622], [5.54, 3.334, 22.848], [0.297, 5.819, 24.623], [2.036, 1.86, 24.234], [7.228, 1.905, 20.87], [5.527, 0.763, 20.524], [7.349, 8.812, 18.898], [8.923, 4.78, 18.931], [0.291, 9.7, 23.128], [0.284, 0.565, 24.603], [9.042, 7.117, 24.248], [8.892, 0.744, 16.711], [7.289, 4.452, 23.145], [3.819, 9.955, 20.989], [3.787, 3.008, 24.664], [0.294, 8.263, 24.662], [2.479, 9.169, 14.496], [8.038, 7.155, 14.417], [7.525, 2.191, 17.603], [0.651, 8.911, 14.494], [5.416, 6.049, 16.905], [3.758, 2.477, 17.446], [1.978, 2.319, 14.884], [8.582, 1.267, 14.919], [5.643, 2.395, 16.972], [5.807, 3.95, 16.199], [10.393, 10.052, 13.436], [2.094, 4.78, 18.934], [1.965, 1.291, 16.619], [3.922, 8.814, 18.447], [9.084, 1.264, 12.877], [3.738, 7.215, 20.169], [1.735, 6.04, 17.036], [3.519, 10.211, 16.547], [0.811, 7.734, 12.926], [5.823, 7.447, 18.504], [9.658, 7.71, 14.98], [2.164, 4.149, 12.862], [3.336, 5.398, 16.692], [7.665, 9.033, 14.46], [0.322, 9.986, 16.02], [7.709, 9.666, 17.159]]}, "structure_after_r2SCAN": {"cell_angstrom": [10.5, 10.5, 30.0], "elements": "Si O O Si O O O O O O O O O O Si O O O O Si O Si O Si O O O Si O O Si O Si Si O O O O O Si O O Si Si Si Si Si O O O O O O Si Si O O O Si Si Si Si O O O O O O Si Si O O O O O Hf O O Hf Hf O O O Hf Hf O Hf O Hf O O Hf O O O O O O O O O O Hf Hf O Hf O Hf Hf Hf O O Hf O O O O O O O O Hf O O O O O O Hf O O Hf O Hf Hf O Hf O Hf Hf Hf O O O O Mo O Mo Lu O O O Mo O O O Lu Lu Lu O Mo O O O O O O O O O", "tags": "01100000110010110111111101010010011001101110101111100110110000110000011012222112121222122211122222122121112111112111221112112121122211112221212211111111111111111111111111", "positions_angstrom": [[5.218, 5.362, 8.096], [1.996, 1.437, 10.065], [5.993, 2.84, 10.134], [4.324, 3.213, 6.207], [1.137, 1.319, 6.023], [6.629, 0.207, 6.226], [0.399, 10.289, 8.177], [4.559, 6.758, 7.537], [2.447, 4.125, 10.177], [6.579, 7.414, 13.444], [2.836, 3.386, 5.565], [2.194, 7.564, 6.753], [0.73, 8.149, 10.1], [7.838, 1.337, 8.343], [1.598, 2.922, 9.48], [9.469, 5.509, 10.382], [4.456, 1.588, 6.336], [8.86, 9.234, 9.686], [7.139, 4.76, 11.594], [1.701, 7.981, 11.395], [5.498, 5.463, 9.648], [4.686, 9.626, 9.45], [4.292, 0.046, 10.707], [6.614, 9.052, 13.25], [0.028, 6.51, 5.605], [2.925, 1.545, 12.447], [10.154, 7.907, 7.758], [2.926, 4.942, 11.508], [5.563, 3.87, 5.331], [4.366, 4.037, 7.63], [2.818, 0.548, 11.187], [4.326, 9.26, 6.384], [7.028, 4.199, 6.033], [9.465, 4.477, 9.11], [8.881, 6.135, 12.957], [3.38, 8.829, 8.749], [7.637, 2.713, 6.241], [6.025, 8.716, 9.664], [5.277, 9.668, 13.898], [1.472, 2.885, 6.302], [0.037, 3.345, 9.542], [7.687, 7.253, 10.905], [7.47, 8.759, 10.418], [0.607, 7.782, 6.435], [1.911, 2.669, 13.163], [0.201, 0.11, 6.556], [8.291, 5.874, 11.418], [2.052, 7.503, 18.014], [2.232, 9.536, 11.483], [7.079, 9.602, 11.794], [2.329, 10.201, 18.445], [1.792, 2.91, 7.893], [9.182, 0.542, 6.244], [5.788, 4.328, 10.778], [7.514, 2.293, 9.651], [9.522, 5.233, 7.654], [4.506, 4.576, 11.731], [2.607, 6.581, 11.298], [10.381, 8.952, 8.99], [7.81, 1.194, 6.741], [5.103, 0.162, 6.777], [3.623, 8.076, 7.324], [8.061, 3.731, 9.133], [8.202, 1.662, 10.926], [5.194, 0.178, 8.385], [0.514, 9.245, 5.72], [6.644, 5.122, 7.328], [0.252, 3.848, 5.829], [9.777, 5.136, 6.067], [4.181, 9.373, 15.073], [0.457, 2.447, 12.528], [8.309, 4.967, 5.345], [2.181, 2.502, 18.845], [5.907, 8.823, 22.346], [5.909, 6.104, 22.162], [2.411, 7.359, 23.743], [2.41, 6.105, 22.162], [4.554, 8.049, 15.948], [9.399, 6.39, 19.963], [5.905, 2.103, 23.735], [7.704, 10.124, 20.39], [4.156, 0.81, 24.1], [5.932, 10.275, 18.493], [7.656, 9.941, 22.632], [0.658, 4.696, 22.649], [2.405, 3.578, 22.353], [0.633, 8.99, 18.782], [7.654, 3.25, 24.169], [9.404, 2.103, 23.738], [9.407, 3.582, 22.356], [9.751, 2.73, 19.435], [4.077, 3.632, 18.899], [5.947, 2.62, 18.627], [7.656, 8.505, 24.166], [2.401, 0.855, 22.148], [9.411, 6.109, 22.168], [9.404, 0.856, 22.149], [2.409, 8.825, 22.345], [0.743, 7.616, 20.267], [0.655, 3.25, 24.171], [5.906, 0.852, 22.148], [0.789, 5.018, 16.551], [4.157, 4.693, 22.642], [2.574, 0.892, 20.074], [0.674, 5.0, 20.4], [5.881, 6.422, 19.932], [4.159, 8.507, 24.164], [2.391, 6.335, 20.044], [7.858, 3.566, 19.017], [0.571, 3.794, 18.29], [9.484, 7.836, 18.44], [5.699, 5.092, 18.383], [5.908, 7.357, 23.744], [6.028, 1.422, 15.322], [1.746, 7.33, 15.372], [4.186, 2.187, 20.302], [7.654, 0.809, 24.104], [4.161, 6.062, 24.117], [7.636, 7.432, 20.141], [9.676, 10.432, 18.482], [0.274, 2.243, 17.039], [4.158, 9.942, 22.628], [7.596, 4.935, 20.493], [4.116, 4.964, 20.518], [7.658, 6.062, 24.122], [7.749, 6.501, 15.748], [9.408, 8.828, 22.354], [0.689, 10.392, 20.496], [9.299, 0.948, 20.14], [5.908, 3.577, 22.35], [0.665, 6.062, 24.125], [2.404, 2.103, 23.736], [7.599, 2.118, 20.392], [5.889, 1.015, 20.036], [7.669, 9.003, 18.468], [9.285, 5.0, 18.462], [0.659, 9.943, 22.63], [0.653, 0.808, 24.105], [9.41, 7.36, 23.75], [9.233, 0.894, 16.369], [7.657, 4.696, 22.647], [4.158, 10.19, 20.478], [4.155, 3.251, 24.166], [0.662, 8.506, 24.164], [2.74, 9.381, 14.245], [8.339, 7.277, 14.307], [7.871, 2.389, 17.188], [0.925, 9.055, 14.307], [5.703, 6.223, 16.456], [4.156, 2.701, 16.982], [2.085, 2.38, 14.726], [8.844, 1.467, 14.63], [6.016, 2.608, 16.492], [6.188, 4.158, 15.704], [10.667, 10.193, 13.264], [2.47, 5.013, 18.458], [2.292, 1.43, 16.49], [4.266, 9.013, 18.085], [9.303, 1.315, 12.635], [4.099, 7.452, 19.786], [2.118, 6.184, 16.606], [3.881, 10.42, 16.26], [0.971, 7.796, 12.841], [6.14, 7.643, 18.098], [9.928, 7.877, 14.864], [2.266, 4.253, 12.816], [3.655, 5.475, 16.148], [8.012, 9.176, 14.106], [0.593, 10.079, 15.888], [8.012, 9.826, 16.741]]}, "run_times": ["melt and quench of 2 cells with the learned potential PET-MAD, 64 runs (170 atoms): 2,502 to 6,261 s each on 4 vCPUs (AMD EPYC, Intel Xeon).", "r²SCAN relaxation, 128 runs (170 atoms): 121 to 1,230 s each on 16 vCPUs (AMD EPYC, Intel Xeon).", "HSE06 single point, 4 runs (170 atoms): 420 to 879 s each on 16 vCPUs (AMD EPYC)."]}